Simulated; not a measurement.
{"material": "amorphous SiO₂/largely crystalline HfO₂ with an oxide layer of Bi", "family": "dipole layers between amorphous silica and largely crystalline hafnia", "design": {"dopant": "Bi", "codopant": null, "share": 50}, "added_cations_1e14_per_cm2": {"Bi": 7.26}, "method": "Learned potentials made this structure. NEP89 quenched the two films, and PET-MAD relaxed them, and then, with every mass set to 25 u, melted the middle of the stack at 5000 K, held it at 3200 K for 4.5 ps, cooled it to 1400 K in 9 ps and then to 100 K, and relaxed it. r²SCAN at 500 eV (PAW, Γ point, dipole correction) then relaxed it for up to 12 steps, towards 0.12 eV/Å. Atoms tagged 0 stayed where the potentials put them, and those tagged 2 moved as one body. The undoped stacks' and crystalline oxides' values were calculated beforehand in the DFT code, with the same PAW files. A threshold shift is the vacuum step of a blank, which is the same stack with a layer of HfO₂, less this stack's.", "check_against_measurements": "This method missed its check: for six elements, differences between mean shifts were 0.32 V off, where 0.25 was allowed and predicting no change gives 0.44. That supports a large change's direction, and not its size. The other quantities are unchecked. No measured shift was compared for Bi.", "limits": "There is no silicon channel, gate metal or fixed charge, and the layer was put at the interface by hand. The potentials have no explicit long-range electrostatics. PET-MAD's energies favour large dipoles more than r²SCAN's do, so it probably exaggerates differences between layers. The slab's free faces can set its gap. The melt's height is fixed by an assumed volume for each oxide, which the added thickness mostly repeats.", "note": "This is one small glass. Its step scatters from glass to glass by 0.6 to 1.2 V, depending on the layer, so only the mean of many is a prediction. A state's shares are as the DFT code divides it among the atoms, and another division would give other shares.", "zero_of_the_shifts": "The blank only adds HfO₂ to HfO₂, which should shift nothing, yet its vacuum step lies 0.26 ± 0.05 V from that of the stack with no layer, for an unknown cause. So the zero of these shifts is unsure by about that much, and those from the blank were mostly more negative than the measured ones.", "threshold_shift_of_all_cells_V": {"mean": -0.673, "standard_error": 0.064, "cells": 128, "mean_from_the_stack_with_no_layer": -0.408}, "r2SCAN": {"vacuum_step_hafnia_less_silica_eV": -0.388, "slab_gap_eV": 3.022, "highest_filled_state_shares": {"O": 0.77, "Si": 0.0, "Hf": 0.04, "Bi": 0.19}, "lowest_empty_state_shares": {"O": 0.43, "Si": 0.01, "Hf": 0.04, "Bi": 0.51}, "threshold_shift_V": -1.536, "largest_force_left_eV_per_angstrom": 0.113, "dopants": {"Bi": {"effective_coordination_number": 4.16, "oxygen_bond_angstrom": 2.216, "share_of_its_oxygens_on_Si": 0.25, "share_of_its_oxygens_on_Hf": 0.62}}, "Si_O_Si_bridges": 45, "oxygens_on_one_Si": 6, "O_O_bonds": 0}, "structure_from_the_learned_potentials": {"cell_angstrom": [10.5, 10.5, 30.0], "elements": "O O O O O Si O Si O O O O Si O Si O Si O Si O O O O Si O Si Si Si O Si O O O Si O Si Si O Si Si O O Si O O Si O Si O O O O O O O Si Si O O O O Si O O O O O O Si O O Si O O O O Hf O Hf Hf Hf Hf O O O O O O O Hf O O O O O O Hf O Hf Hf O O O O O O Hf O O O O Hf O Hf O O O Hf O Hf O O O O Hf O O O O O Hf Hf Hf O O Hf Hf O O Hf O Hf Hf Hf Bi Bi O O O Bi Bi O Bi Bi O O Bi O O Bi O O O O", "tags": "11101000101010011001111111101001000111111101001000110011101000000100001011211122222121222121112122121111212211212121222222112212221211111211211211111111111111111111", "positions_angstrom": [[3.979, 1.861, 10.546], [6.085, 5.214, 11.596], [8.646, 5.896, 12.34], [7.817, 4.798, 8.193], [4.11, 1.43, 13.326], [1.522, 1.25, 6.443], [5.402, 3.393, 7.936], [4.64, 0.647, 6.574], [4.977, 7.991, 14.687], [2.52, 8.545, 5.623], [4.08, 4.669, 9.959], [1.077, 5.396, 6.923], [4.457, 0.532, 9.709], [9.558, 6.74, 8.155], [8.636, 4.002, 7.037], [9.542, 0.877, 9.474], [6.331, 8.317, 13.857], [3.071, 0.876, 6.329], [10.462, 2.067, 8.796], [7.587, 8.034, 14.838], [6.216, 9.854, 13.274], [7.629, 6.714, 10.066], [6.682, 1.762, 12.2], [10.018, 5.31, 11.63], [8.03, 10.164, 11.333], [2.21, 7.067, 11.458], [6.601, 0.206, 11.899], [1.106, 8.886, 6.34], [10.055, 8.264, 13.68], [4.436, 5.568, 5.941], [0.708, 10.421, 5.88], [0.618, 2.853, 10.054], [4.964, 9.688, 5.94], [10.241, 6.297, 6.735], [1.336, 2.779, 5.837], [0.591, 9.138, 12.878], [4.477, 5.036, 11.462], [0.058, 9.602, 11.374], [3.561, 2.278, 12.084], [9.478, 0.253, 10.989], [3.557, 6.285, 11.916], [9.565, 4.991, 10.123], [2.011, 4.146, 6.469], [9.88, 1.505, 11.972], [1.316, 8.785, 7.967], [4.153, 4.334, 8.421], [1.947, 2.307, 12.206], [5.995, 3.208, 6.412], [0.04, 7.7, 5.957], [4.352, 5.691, 7.562], [2.419, 7.595, 9.964], [1.272, 10.346, 13.721], [7.597, 3.036, 6.306], [9.241, 5.176, 6.068], [3.101, 10.121, 9.64], [0.492, 2.631, 11.65], [7.234, 6.367, 11.604], [9.753, 3.099, 7.778], [6.568, 7.522, 12.458], [5.626, 4.54, 5.547], [3.855, 8.33, 7.862], [4.02, 8.399, 6.232], [4.667, 7.1, 5.496], [5.421, 1.825, 5.808], [1.115, 1.322, 7.988], [5.537, 10.327, 10.696], [2.792, 3.655, 7.823], [5.012, 0.698, 8.158], [2.661, 8.774, 8.884], [3.067, 4.83, 5.427], [4.102, 3.787, 12.4], [8.626, 5.834, 9.123], [5.643, 8.571, 17.762], [3.843, 0.564, 18.947], [2.283, 2.137, 24.571], [7.712, 4.963, 15.405], [3.892, 9.656, 20.435], [2.323, 8.413, 20.723], [7.533, 8.534, 24.144], [2.281, 5.948, 23.049], [0.532, 8.536, 24.147], [0.533, 3.284, 24.146], [7.533, 7.061, 22.756], [7.513, 0.289, 18.727], [0.532, 9.786, 22.562], [0.854, 0.3, 18.691], [0.533, 1.813, 22.757], [5.784, 7.389, 24.57], [0.533, 4.536, 22.564], [5.963, 7.023, 19.154], [9.28, 9.828, 24.518], [3.152, 9.576, 15.941], [2.181, 5.744, 20.935], [5.999, 5.735, 20.879], [9.282, 2.137, 24.57], [10.039, 2.909, 16.736], [4.033, 8.534, 24.147], [7.532, 1.812, 22.756], [4.138, 7.814, 16.67], [5.782, 5.948, 23.048], [9.412, 3.271, 20.334], [2.35, 3.348, 20.115], [5.77, 3.255, 20.577], [5.355, 3.405, 15.907], [2.282, 7.388, 24.573], [5.482, 6.154, 17.127], [5.782, 0.699, 23.046], [9.282, 7.387, 24.572], [5.759, 0.497, 20.88], [2.283, 0.433, 21.019], [4.03, 4.534, 22.565], [0.706, 9.782, 20.463], [7.532, 9.785, 22.56], [2.136, 7.024, 19.132], [4.03, 9.784, 22.563], [4.496, 3.823, 18.4], [2.28, 9.829, 24.521], [2.282, 0.699, 23.047], [0.533, 7.062, 22.757], [9.282, 0.7, 23.045], [5.782, 2.138, 24.571], [5.782, 4.58, 24.523], [9.292, 0.042, 20.866], [7.681, 1.82, 15.084], [7.532, 3.284, 24.147], [4.033, 1.812, 22.757], [0.557, 5.522, 18.844], [4.032, 7.061, 22.76], [7.53, 4.535, 22.563], [2.279, 4.579, 24.523], [7.58, 4.297, 20.385], [9.283, 5.948, 23.048], [7.372, 9.757, 20.461], [2.626, 6.603, 17.117], [0.254, 8.113, 19.34], [2.504, 0.181, 17.587], [4.015, 4.496, 20.373], [9.282, 4.578, 24.52], [3.093, 8.757, 18.395], [6.662, 4.569, 16.997], [5.783, 9.83, 24.52], [0.682, 4.297, 20.48], [9.383, 6.731, 18.987], [4.032, 3.284, 24.148], [9.419, 1.758, 18.435], [9.225, 6.63, 14.997], [4.048, 6.308, 19.393], [9.478, 0.162, 16.58], [7.472, 3.227, 18.424], [3.398, 9.916, 13.844], [5.664, 1.836, 18.943], [10.414, 3.956, 12.407], [7.823, 9.261, 16.987], [3.346, 3.875, 16.629], [9.123, 7.362, 17.008], [2.747, 1.893, 16.678], [6.534, 3.076, 13.957], [9.2, 5.811, 20.855], [1.994, 8.278, 12.501], [9.796, 1.638, 15.127], [0.841, 6.213, 11.596], [7.533, 5.645, 18.74], [5.612, 8.508, 20.499], [7.897, 8.151, 19.327]]}, "structure_after_r2SCAN": {"cell_angstrom": [10.5, 10.5, 30.0], "elements": "O O O O O Si O Si O O O O Si O Si O Si O Si O O O O Si O Si Si Si O Si O O O Si O Si Si O Si Si O O Si O O Si O Si O O O O O O O Si Si O O O O Si O O O O O O Si O O Si O O O O Hf O Hf Hf Hf Hf O O O O O O O Hf O O O O O O Hf O Hf Hf O O O O O O Hf O O O O Hf O Hf O O O Hf O Hf O O O O Hf O O O O O Hf Hf Hf O O Hf Hf O O Hf O Hf Hf Hf Bi Bi O O O Bi Bi O Bi Bi O O Bi O O Bi O O O O", "tags": "11101000101010011001111111101001000111111101001000110011101000000100001011211122222121222121112122121111212211212121222222112212221211111211211211111111111111111111", "positions_angstrom": [[3.955, 1.909, 10.482], [6.112, 5.353, 11.575], [8.679, 5.978, 12.302], [7.817, 4.798, 8.193], [4.142, 1.385, 13.202], [1.522, 1.25, 6.443], [5.402, 3.393, 7.936], [4.64, 0.647, 6.574], [5.18, 8.034, 14.574], [2.52, 8.545, 5.623], [4.099, 4.692, 9.956], [1.077, 5.396, 6.923], [4.474, 0.557, 9.718], [9.558, 6.74, 8.155], [8.636, 4.002, 7.037], [9.518, 0.91, 9.449], [6.542, 8.43, 13.807], [3.071, 0.876, 6.329], [10.462, 2.067, 8.796], [7.774, 8.103, 14.782], [6.369, 9.992, 13.309], [7.657, 6.772, 10.018], [6.765, 1.894, 12.203], [10.012, 5.319, 11.606], [8.072, 10.236, 11.318], [2.213, 7.048, 11.44], [6.676, 0.337, 11.913], [1.106, 8.886, 6.34], [10.062, 8.599, 13.617], [4.436, 5.568, 5.941], [0.708, 10.421, 5.88], [0.639, 2.866, 10.032], [4.964, 9.688, 5.94], [10.241, 6.297, 6.735], [1.336, 2.779, 5.837], [0.696, 9.276, 12.768], [4.525, 5.066, 11.456], [0.147, 9.647, 11.243], [3.617, 2.331, 12.043], [9.523, 0.281, 10.957], [3.553, 6.271, 11.924], [9.549, 4.974, 10.111], [2.011, 4.146, 6.469], [9.979, 1.499, 11.955], [1.316, 8.785, 7.967], [4.153, 4.334, 8.421], [2.011, 2.516, 12.196], [5.995, 3.208, 6.412], [0.04, 7.7, 5.957], [4.352, 5.691, 7.562], [2.433, 7.58, 9.949], [1.487, 10.462, 13.53], [7.597, 3.036, 6.306], [9.241, 5.176, 6.068], [3.14, 10.102, 9.655], [0.535, 2.672, 11.632], [7.279, 6.478, 11.565], [9.753, 3.099, 7.778], [6.695, 7.702, 12.361], [5.626, 4.54, 5.547], [3.855, 8.33, 7.862], [4.02, 8.399, 6.232], [4.667, 7.1, 5.496], [5.421, 1.825, 5.808], [1.115, 1.322, 7.988], [5.57, 10.432, 10.739], [2.792, 3.655, 7.823], [5.012, 0.698, 8.158], [2.661, 8.774, 8.884], [3.067, 4.83, 5.427], [4.262, 3.79, 12.387], [8.626, 5.834, 9.123], [6.137, 8.928, 17.583], [4.349, 0.894, 18.762], [2.805, 2.526, 24.413], [8.151, 5.179, 15.336], [4.394, 10.027, 20.289], [2.836, 8.793, 20.572], [8.055, 8.924, 23.986], [2.803, 6.338, 22.891], [1.054, 8.925, 23.989], [1.055, 3.674, 23.988], [8.055, 7.451, 22.598], [8.006, 0.61, 18.532], [1.054, 10.176, 22.404], [1.378, 0.651, 18.54], [1.055, 2.202, 22.598], [6.305, 7.779, 24.412], [1.055, 4.926, 22.406], [6.48, 7.389, 19.009], [9.802, 10.218, 24.359], [3.55, 9.855, 15.755], [2.681, 6.121, 20.778], [6.531, 6.118, 20.721], [9.803, 2.526, 24.412], [10.536, 3.254, 16.601], [4.555, 8.924, 23.989], [8.053, 2.201, 22.598], [4.575, 8.1, 16.575], [6.304, 6.338, 22.89], [9.921, 3.654, 20.198], [2.861, 3.739, 19.944], [6.256, 3.632, 20.41], [5.835, 3.676, 15.734], [2.804, 7.777, 24.414], [5.962, 6.499, 17.017], [6.303, 1.088, 22.888], [9.804, 7.777, 24.414], [6.304, 0.89, 20.709], [2.802, 0.813, 20.854], [4.552, 4.924, 22.407], [1.219, 10.153, 20.311], [8.054, 10.175, 22.402], [2.615, 7.371, 19.008], [4.552, 10.174, 22.405], [5.01, 4.191, 18.2], [2.802, 10.219, 24.362], [2.803, 1.089, 22.889], [1.054, 7.452, 22.599], [9.804, 1.089, 22.887], [6.304, 2.528, 24.413], [6.303, 4.97, 24.364], [9.804, 0.421, 20.695], [8.206, 2.046, 14.936], [8.054, 3.673, 23.989], [4.554, 2.202, 22.599], [1.04, 5.888, 18.694], [4.554, 7.45, 22.602], [8.052, 4.925, 22.405], [2.801, 4.968, 24.365], [8.089, 4.658, 20.253], [9.804, 6.338, 22.889], [7.894, 10.118, 20.31], [3.104, 6.862, 17.029], [0.746, 8.472, 19.208], [2.991, 0.512, 17.414], [4.525, 4.869, 20.215], [9.804, 4.967, 24.362], [3.561, 9.09, 18.219], [7.079, 4.874, 16.924], [6.305, 10.219, 24.361], [1.182, 4.674, 20.333], [9.877, 7.093, 18.829], [4.554, 3.673, 23.99], [9.92, 2.092, 18.288], [9.548, 6.878, 14.897], [4.561, 6.696, 19.271], [10.012, 0.492, 16.476], [7.966, 3.556, 18.301], [3.582, 9.897, 13.646], [6.165, 2.167, 18.788], [10.352, 3.956, 12.386], [8.258, 9.634, 16.805], [3.811, 4.201, 16.447], [9.554, 7.721, 16.845], [3.189, 2.234, 16.51], [7.059, 3.338, 13.877], [9.702, 6.196, 20.695], [1.973, 8.245, 12.477], [10.332, 1.944, 15.018], [0.86, 6.172, 11.556], [8.034, 5.988, 18.582], [6.126, 8.9, 20.331], [8.402, 8.518, 19.169]]}, "run_times": ["melt and quench of 2 cells with the learned potential PET-MAD, 64 runs (164 atoms): 2,056 to 6,137 s each on 4 vCPUs (AMD EPYC, Intel Xeon).", "r²SCAN relaxation, 128 runs (164 atoms): 102 to 1,683 s each on 16 vCPUs (AMD EPYC, Intel Xeon).", "HSE06 single point, 4 runs (164 atoms): 392 to 1,036 s each on 16 vCPUs (AMD EPYC, Intel Xeon)."]}